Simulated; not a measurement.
{"material": "A free film of monoclinic (P2₁/c) HfO2 with (-111) faces, 5 layers of cations thick, at its crystal's own lattice, with 2 × (O replaced by NH) on each face of the cell", "series": ["A free film of monoclinic (P2₁/c) HfO2 with (-111) faces, 5 layers of cations thick, at its crystal's own lattice, with both faces ended alike. What changes is the ending.", "A free film of a compound in the phase monoclinic (P2₁/c) with (-111) faces, 5 layers of cations thick, at its crystal's own lattice, with 2 × (O replaced by NH) on each face of the cell. What changes is the compound.", "A free film of monoclinic (P2₁/c) HfO2 with (-111) faces, 5 layers of cations thick, at its crystal's own lattice, with n × (O replaced by NH) on each face of the cell. What changes is the number n.", "A free film of HfO2 with faces that come from the fluorite cube's {111}, 5 layers of cations thick, at its crystal's own lattice, with 2 × (O replaced by NH) on each face of the cell. What changes is the phase and its face."], "method": "Plane-wave PAW DFT in VASP 6.6.1, with static nuclei and a 600 eV cutoff, on a neutral periodic film of Hf20O36N4H4 with 14 Å of vacuum and a dipole correction. It was cut from the crystal's r²SCAN+rVV10 structure (indexed on a cell of 5.087, 5.183 and 5.249 Å at 90.0°, 99.3° and 90.0°), with a face of 6.693 × 7.262 Å at 63.7°. Energies are on a 1×2 k-mesh that is shifted off Γ. Levels are on a 2×2 one with Γ, which can miss a band's edge, and so are HSE06's energies, as differences from r²SCAN+rVV10's. One-shot HSE06 is HSE06's energy and levels on r²SCAN+rVV10's orbitals, without self-consistency. There is no vibrational energy, substrate or electrode. The learned potential PET-MAD, with an electrostatic term of ours, relaxed 628 arrangements of a face on 1 cut of the crystal, with the inside held, and then 46 whole films. It also relaxed 2 starts made from the forms that like films take at another thickness or strain, in a smaller cell or in a like compound. With steps from PET-MAD, r²SCAN+rVV10 relaxed 6 structures, and this is the lowest that keeps the phase. The others ended +0.01, +0.16, +0.17, +0.17 and +0.33 eV from it. No larger cell was searched, and no other phase unless this film or a like one fell into it. Every atom was free, with no symmetry. The other functionals' values are single points on that structure and on its crystal's. By our own marks, a film keeps its phase if at most a twentieth of its middle layers' bonds break, as few are new, and as vectors they lie within 0.42 Å of the crystal's on average. A bond that moves by over 1.2 Å counts as broken.", "known_errors": ["We have no measured energy for this sort of ending.", "The crystals' ionisation energies in HSE06, one-shot or self-consistent, against 9 from photoemission on oxides and GaN: 7% off on average (our mark is 10%), and 3 are too large in size; the changes between them are 71% off (mark 50%), and 24 of 27 go the right way. This missed our marks.", "A search with twice the effort, from another seed, found a lower form, by over 0.02 J/m², in 3 of 34 films with an ending or moved ions that keep their phase. The largest gain was 0.09 J/m², or 8% of their mean surface energy.", "The records give the forms so found, but a film with no such start may have missed as much.", "With hydrogen on the faces, the levels depend on which of several nearly tied arrangements is lowest. In 33 of our first 94 watered films with several forms, those within 0.1 eV of each other differed by over 0.5 eV in the vacuum's step, and by up to 1.9 eV, or 30% of an ionisation energy.", "In PBEsol, Quantum ESPRESSO's energies for each area differ from VASP's by 1.1% on average, in 82 of our bare films.", "On average over the 348 of our bare HfO2 films that had both, one-shot HSE06 differs from self-consistent HSE06 by 0.3% in the energy for each area, +0.05 eV (+0.6%) in the ionisation energy and +0.13 eV (+2.5%) in the gap.", "Another code, our DFT code, with its own PAW files, puts the polar, antipolar and tetragonal crystals' r²SCAN+rVV10 energies over the monoclinic's within 2.1 meV per cation of VASP's, and within 3.5%."], "thickness_at_the_crystal's_density_nm": 1.57, "r²SCAN+rVV10_phase": "Of the 50 bonds that its middle has as cut, it has broken 0, and it has made 0 new. As vectors they lie 0.04 Å from the crystal's. The coordination there is 6.7. So it keeps its phase.", "energies": {"about": "The film's energy over that of its crystal and the gases, for the area of its two faces, so it's their mean. The cell takes up 4 NH3 and gives off 4 H2O, as free molecules at 0 K.", "surface_energy_J_per_m2": {"r²SCAN+rVV10": 2.215, "r²SCAN": 1.998, "PBEsol": 1.814, "LDA": 2.039, "one-shot HSE06": 1.801, "spread_as_percent_of_the_main_value": 19}, "the_compound's_usual_phase": "monoclinic (P2₁/c)", "the_film's_energy_over_that_phase's_crystal_and_the_gases_meV_per_cation": {"r²SCAN+rVV10": 602.3, "r²SCAN": 543.2, "PBEsol": 493.2, "LDA": 554.4, "one-shot HSE06": 489.7}, "coverage": "4.59 × (O replaced by NH) per nm²", "energy_of_the_change_from_the_bare_film_eV": {"for": "each (O replaced by NH)", "r²SCAN+rVV10": 0.966, "r²SCAN": 0.999, "PBEsol": 0.864, "LDA": 0.874, "one-shot HSE06": 0.912, "methods_agree_on_the_sign": "yes"}}, "r²SCAN+rVV10_stress": {"about": "The film's stress beyond its crystal's, as the mean of its two faces. It's positive where a face would shrink, and x is along the cell's first axis.", "surface_stress_N_per_m": {"xx": 3.4, "yy": 2.77, "xy": -0.08}}, "levels_eV": {"the_top's_vacuum_over_the_bottom's": {"r²SCAN+rVV10": 0.0, "r²SCAN": 0.0, "PBEsol": 0.0, "LDA": 0.0}, "about_the_edges": "Against the vacuum beside each face. The film's own edges are its last filled and first empty levels, wherever in the film they lie. The crystal's edges are those of the bulk, placed by the mean potential at the middle layers' cations, so they leave out surface states and confinement.", "the_film's_own_edges": {"r²SCAN+rVV10": {"top": {"ionisation_energy": 5.6, "electron_affinity": 1.47}, "bottom": {"ionisation_energy": 5.61, "electron_affinity": 1.47}, "gap": 4.14}, "one-shot HSE06": {"top": {"ionisation_energy": 6.22, "electron_affinity": 1.09}, "bottom": {"ionisation_energy": 6.22, "electron_affinity": 1.1}, "gap": 5.13}}, "the_crystal's_edges": {"r²SCAN+rVV10": {"top": {"ionisation_energy": 6.09, "electron_affinity": 1.53}, "bottom": {"ionisation_energy": 6.09, "electron_affinity": 1.54}, "gap": 4.56}, "one-shot HSE06": {"top": {"ionisation_energy": 6.82, "electron_affinity": 1.07}, "bottom": {"ionisation_energy": 6.83, "electron_affinity": 1.07}, "gap": 5.75}}, "change_in_the_crystal's_ionisation_energy_from_the_bare_film_as_the_faces'_mean": {"r²SCAN+rVV10": -1.19, "one-shot HSE06": -1.2, "methods_agree_on_the_sign": "yes"}}, "r²SCAN+rVV10_structure": {"about": "Coordinations are Hoppe's effective ones, with their weighted bond lengths. An anion's charge is Bader's, with its hydrogens'. A face's anions are those down to 1.2 Å under its outer layer of cations.", "space_group_within_0.05_A": "P-1", "its_cut_leaves_two_like_faces": true, "the_crystal": {"coordination": 6.8, "bond_A": 2.125, "bader_charge_e": 2.65, "anions": ["4 O on 3 cations at 2.08 Å, -1.30 e", "4 O on 4 cations at 2.19 Å, -1.35 e"]}, "layers_of_cations_from_the_top": {"coordination": [6.0, 6.8, 6.7, 6.8, 6.0], "bond_A": [2.134, 2.128, 2.124, 2.128, 2.134], "bader_charge_e": [2.58, 2.65, 2.65, 2.65, 2.58]}, "spacings_between_them_A": [3.103, 3.147, 3.147, 3.104], "their_changes_from_the_crystal's_percent": [-1.0, 0.4, 0.4, -1.0], "each_face's_anions_and_any_foreign_ones_inside": {"top": ["1 N on 4 cations at 2.11 Å, -1.70 e", "1 NH2 on 2 cations at 2.29 Å, -0.62 e", "5 O on 3 cations at 2.13 Å, -1.33 e", "1 O on 4 cations at 2.18 Å, -1.35 e"], "bottom": ["1 N on 4 cations at 2.11 Å, -1.70 e", "1 NH2 on 2 cations at 2.29 Å, -0.62 e", "5 O on 3 cations at 2.13 Å, -1.33 e", "1 O on 4 cations at 2.18 Å, -1.35 e"]}, "cell_A": [[6.693, 0.0, 0.0], [3.221, 6.509, 0.0], [0.0, 0.0, 30.8]], "fractional_positions": {"H": "0.8764 0.0879 0.7723; 0.7319 0.3378 0.7710; 0.9968 0.5389 0.2291; 0.8523 0.7887 0.2277", "N": "0.7811 0.2079 0.7529; 0.3500 0.0538 0.6751; 0.3788 0.8229 0.3249; 0.9476 0.6688 0.2471", "O": "0.1542 0.3457 0.7323; 0.6971 0.8521 0.7280; 0.1264 0.8827 0.7136; 0.4012 0.5096 0.7128; 0.8063 0.5249 0.6820; 0.7294 0.1645 0.6655; 0.0956 0.6023 0.6434; 0.4615 0.7019 0.6307; 0.0083 0.2368 0.6227; 0.6989 0.8790 0.6077; 0.4216 0.2599 0.5963; 0.1057 0.9029 0.5812; 0.6611 0.4306 0.5735; 0.0252 0.5469 0.5624; 0.4040 0.9558 0.5401; 0.7615 0.0791 0.5282; 0.3199 0.6033 0.5212; 0.0021 0.2512 0.5067; 0.7269 0.6256 0.4933; 0.4092 0.2736 0.4788; 0.9676 0.7977 0.4718; 0.3251 0.9211 0.4599; 0.7037 0.3301 0.4376; 0.0679 0.4462 0.4265; 0.6233 0.9739 0.4188; 0.3075 0.6169 0.4037; 0.0300 0.9979 0.3923; 0.7207 0.6401 0.3773; 0.2674 0.1749 0.3693; 0.6334 0.2744 0.3566; 0.9995 0.7122 0.3345; 0.9226 0.3518 0.3180; 0.3276 0.3671 0.2872; 0.6024 0.9941 0.2865; 0.0317 0.0246 0.2720; 0.5746 0.5311 0.2677", "Hf": "0.5113 0.1905 0.7128; 0.0409 0.6401 0.7071; 0.4781 0.7517 0.6974; 0.0100 0.1936 0.6944; 0.8205 0.5674 0.6131; 0.3408 0.0216 0.6063; 0.7766 0.1192 0.5991; 0.3021 0.5692 0.5902; 0.1254 0.9399 0.5111; 0.6488 0.3862 0.5028; 0.0803 0.4907 0.4972; 0.6037 0.9370 0.4889; 0.4268 0.3076 0.4099; 0.9524 0.7576 0.4009; 0.3881 0.8552 0.3937; 0.9084 0.3095 0.3869; 0.7188 0.6832 0.3056; 0.2507 0.1250 0.3026; 0.6878 0.2367 0.2929; 0.2174 0.6863 0.2872"}}, "run_times": ["a crystal's r²SCAN+rVV10 relaxation in VASP, with steps from PET-MAD (12 atoms): 473 s on 16 vCPUs (AMD EPYC).", "a search of the faces with the learned potential PET-MAD, 5 runs (60 to 64 atoms): 192 to 400 s each on 16 vCPUs (AMD EPYC, Intel Xeon).", "a film's r²SCAN+rVV10 relaxation in VASP, with steps from PET-MAD, 7 runs (60 to 64 atoms): 550 to 2,270 s each on 16 vCPUs (AMD EPYC).", "relaxations with the learned potential PET-MAD, 3 runs (60 to 64 atoms): 27 to 51 s each on 8 vCPUs (AMD EPYC, Intel Xeon).", "a film's single points in VASP, in r²SCAN+rVV10, r²SCAN, PBEsol and the LDA, with Bader's charges by critic2, 2 runs (60 to 64 atoms): 738 to 752 s each on 16 vCPUs (AMD EPYC).", "a film's one-shot HSE06 single point in VASP, after one in r²SCAN+rVV10, 2 runs (60 to 64 atoms): 966 to 1,287 s each on 16 vCPUs (AMD EPYC).", "a crystal's single points in VASP, in r²SCAN+rVV10, r²SCAN, PBEsol and the LDA, with Bader's charges by critic2 (12 atoms): 213 s on 8 vCPUs (AMD EPYC).", "a crystal's one-shot HSE06 single point in VASP, after one in r²SCAN+rVV10, 2 runs (12 atoms): 135 to 283 s each on 8 vCPUs (AMD EPYC).", "a crystal's single points in VASP, in r²SCAN+rVV10, r²SCAN, PBEsol and the LDA, with Bader's charges by critic2 (12 atoms): 176 s on 16 vCPUs (AMD EPYC).", "a molecule's r²SCAN+rVV10 relaxation in VASP, and its single points in the other functionals, 2 runs (3 to 4 atoms): 344 to 457 s each on 16 vCPUs (AMD EPYC, Intel Xeon)."]}